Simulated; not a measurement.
{"formula": "CaSeO4·2H2O", "space_group": "C2/c", "property": "Seebeck coefficient against doping and temperature", "of": {"carriers": "electrons"}, "method": {"name": "Boltzmann equation at a constant relaxation time, on r²SCAN's bands with spin–orbit coupling and without rVV10", "program": "The DFT code and BoltzTraP2 26.3.1", "known_error": "In our only tests with gaps over 1 eV in r²SCAN, on three oxides and TiCoSb, whose gaps reach 2.2 eV, it fell short of all 14 measured coefficients, typically by a third."}, "notes": ["BoltzTraP2 interpolated the bands from 86 k-points that symmetry leaves distinct, and misses further points near the edges by about 3 meV.", "Each mass is that of one parabolic band with as many electrons and the same conductivity or Seebeck coefficient.", "The values without an axis are for grains of all orientations side by side. In so low a symmetry the axes are the conductivity's principal ones, which are found anew at each doping and temperature.", "While one sign of carrier conducts, the coefficient depends on how the relaxation time changes with energy, and not on its length. The second set of values has scattering in proportion to the density of states, which in doped crystals missed measurements by more, nearly always falling short, and sometimes had the wrong sign.", "The highest power factor is sought among the dopings of 10¹⁷ to 10²¹ per cm³ that give the coefficient the carriers' own sign, and leave the Fermi level within 0.5 eV of the gap.", "Doping only moves the Fermi level in the static crystal's bands, which is crude at 10²¹ per cm³. Phonon drag and polarons are left out, and whether the crystal can be so doped or so heated isn't calculated.", "The remaining notes are on the crystal's structure and ground state.", "The gap in r²SCAN+rVV10 is typically 20 to 30% too narrow, by our tests."], "values": {"net_doping_per_cm3": [1e+18, 1e+19, 1e+20, 1e+21], "seebeck_coefficient_microvolt_per_K": {"300 K": [-435, -242, -86, -20], "600 K": [-527, -330, -150, -38], "900 K": [-581, -384, -195, -55]}, "seebeck_coefficient_with_scattering_by_density_of_states_microvolt_per_K": {"300 K": [-383, -195, -54, 3], "600 K": [-473, -278, -104, 0], "900 K": [-524, -327, -142, -6]}, "seebeck_coefficient_by_axis_microvolt_per_K": {"best conducting": {"300 K": [-436, -243, -87, -25], "600 K": [-528, -332, -153, -49], "900 K": [-585, -388, -201, -69]}, "second": {"300 K": [-435, -242, -85, -20], "600 K": [-525, -328, -148, -40], "900 K": [-576, -378, -189, -57]}, "third": {"300 K": [-435, -242, -86, -10], "600 K": [-526, -330, -149, -19], "900 K": [-580, -382, -194, -29]}}, "conductivity_over_relaxation_time_1e18_per_ohm_m_s": {"300 K": [0.043, 0.43, 4.0, 28], "600 K": [0.041, 0.4, 3.9, 27], "900 K": [0.038, 0.38, 3.6, 26]}, "conductivity_over_relaxation_time_by_axis_1e18_per_ohm_m_s": {"best conducting": {"300 K": [0.05, 0.5, 4.7, 37], "600 K": [0.047, 0.47, 4.5, 36], "900 K": [0.045, 0.45, 4.3, 35]}, "second": {"300 K": [0.041, 0.41, 3.8, 24], "600 K": [0.038, 0.38, 3.6, 24], "900 K": [0.035, 0.35, 3.4, 22]}, "third": {"300 K": [0.038, 0.38, 3.6, 24], "600 K": [0.036, 0.36, 3.4, 22], "900 K": [0.034, 0.34, 3.2, 20]}}, "fermi_level_above_the_conduction_band_bottom_eV": {"300 K": [-0.06, 0.0, 0.11, 0.46], "600 K": [-0.19, -0.06, 0.09, 0.45], "900 K": [-0.33, -0.15, 0.06, 0.44]}, "conductivity_mass_in_electron_masses": {"300 K": [0.65, 0.66, 0.7, 0.99], "600 K": [0.69, 0.7, 0.73, 1.0], "900 K": [0.74, 0.74, 0.78, 1.1]}, "seebeck_mass_in_electron_masses": {"300 K": [0.64, 0.64, 0.65, 0.66], "600 K": [0.65, 0.65, 0.66, 0.64], "900 K": [0.66, 0.66, 0.66, 0.62]}, "highest_power_factor_over_relaxation_time_1e10_W_per_m_K2_s": {"300 K": 3.2, "600 K": 8.7, "900 K": 15}, "doping_at_that_power_factor_per_cm3": {"300 K": 4e+19, "600 K": 1e+20, "900 K": 2e+20}, "seebeck_coefficient_at_that_power_factor_microvolt_per_K": {"300 K": -137, "600 K": -140, "900 K": -148}, "gap_of_these_bands_eV": 5.02}, "structure": {"cell": {"a": 6.472, "b": 15.383, "c": 5.78, "beta": 116.8}, "sites": [["Ca", "4e", 0, 0.1678, 0.25], ["H", "8f", 0.2447, 0.0038, 0.574], ["H", "8f", 0.2443, 0.4154, 0.2575], ["Se", "4e", 0, 0.6707, 0.25], ["O", "8f", 0.1, 0.2691, 0.5884], ["O", "8f", 0.2227, 0.0666, 0.567], ["O", "8f", 0.2253, 0.3882, 0.9417]], "relaxed_in": "r²SCAN+rVV10", "starting_structure": "a calculated one from the Materials Project"}, "ground_state": {"method": "r²SCAN+rVV10", "program": "dft", "energy_above_hull_meV_per_atom": 3, "magnetic_order": "none"}, "notes_on_the_results": {"notes": ["The bands have a gap of 5.02 eV, against a gap of 5.02 eV without spin–orbit coupling.", "Within 0.3 eV of their bottom, the conduction bands have minima at Γ (one valley)."]}, "run_times": {"this_property": ["r²SCAN single point (24 atoms, 40 k-points): 10 s on 4 vCPUs (AMD EPYC).", "r²SCAN single point (24 atoms, 168 k-points): 10 s on 16 vCPUs (AMD EPYC).", "r²SCAN single point with band energies (24 atoms, 40 k-points, bands at 91 k-points): 9 s on 16 vCPUs (AMD EPYC).", "r²SCAN single point with band energies (24 atoms, 40 k-points, bands at 15 k-points): 13 s on 4 vCPUs (AMD EPYC).", "r²SCAN+SOC single point with band energies, 2 runs (24 atoms, 40 k-points): 25 s (bands at 54 k-points) and 35 s (bands at 60 k-points) on 16 vCPUs (AMD EPYC).", "BoltzTraP2, band interpolation and Boltzmann transport (24 atoms, 16 bands, 86 irreducible k-points): 7 s on 4 vCPUs (Intel Xeon).", "BoltzTraP2, band interpolation and search for valleys (24 atoms, 16 bands, 86 irreducible k-points): 3 s on 4 vCPUs (Intel Xeon).", "Together these used 23 vCPU-minutes."]}}